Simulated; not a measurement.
{"formula": "AgCuO2", "space_group": "P2/m", "property": "magnetic ground state among collinear orders", "method": {"name": "r²SCAN+U (U = 3 eV on Cu)", "program": "dft", "known_error": "It can choose the wrong order, or give one to a crystal that really has none, and on three antiferromagnets of divalent Cu in our tests, r²SCAN with a U made the strongest coupling 1.3 to 1.9 times the measured one. Its competing phases and elements may have used any of our builds. Put on one zero, their energies agreed within 0.13 meV per atom in nine of ten, but about one magnetic run in fifty ended in another state."}, "notes": ["The moments are spins alone, and a site's is that within a sphere whose radius is about 0.4 of its atom's shortest bond.", "A label such as O2 counts that element's sites, in the structure's order."], "caution": "Some of these results are doubtful; see the notes after them.", "structure": {"cell": {"a": 4.236, "b": 5.333, "c": 4.513, "beta": 97.25}, "sites": [["Ag", "2m", 0.2478, 0, 0.7509], ["Cu", "2n", 0.2513, 0.5, 0.2528], ["O", "2i", 0, 0.2633, 0], ["O", "2l", 0.5, 0.2592, 0.5]], "relaxed_in": "r²SCAN+U (U = 3 eV on Cu)", "starting_structure": "a calculated one from the Alexandria database"}, "values": {"magnetic_order": "antiferromagnetic", "kind_of_order_is_decided_in_this_method": false, "net_moment_μB_per_formula_unit": 0.0, "site_moments_μB": {"Ag": [0.09, -0.09], "Cu": [0.58, -0.58], "O2": [0.08, -0.08]}, "list_of_orders": [{"order": "the ground state's order (spins opposed in half of the Cu–Cu pairs at 2.89 Å and half at 3.28 Å)", "energy_meV_per_magnetic_atom": -11.6}, {"order": "spins opposed in half of the Cu–Cu pairs at 2.89 Å and none at 3.28 Å", "energy_meV_per_magnetic_atom": -6.3}, {"order": "spins opposed in half of the Cu–Cu pairs at 2.89 Å and all at 3.28 Å", "energy_meV_per_magnetic_atom": -3.8}, {"order": "parallel spins", "energy_meV_per_magnetic_atom": 0}, {"order": "spins opposed in all of the Ag–Ag pairs at 2.89 Å, all of the Cu–Cu pairs at 2.89 Å and all at 3.28 Å (0.3 μB on Ag)", "energy_meV_per_magnetic_atom": 10.6}]}, "ground_state": {"method": "r²SCAN+U", "program": "dft", "energy_above_hull_meV_per_atom": 18}, "notes_on_the_results": {"notes": ["By their coarse meshes of k-points, the list's energies can be several meV off.", "The crystal's relaxation began in space group Pmmm with 4 atoms in the primitive cell, and didn't keep that symmetry.", "The magnetic order is undecided, since the lowest states are too close to rank with confidence. One of them has a net moment of 0.4 μB per formula unit, and the values are for another. Spins are parallel out to 2.87 Å, and opposed in all of the Cu–Cu pairs at 2.92 Å and in all at 3.27 Å. The spins form (100) layers 2.1 Å apart, two up and two down.", "This is the lowest state found from 15 collinear starts. The list's distances and energies, per Cu, are from rougher runs with fewer k-points, on the structure relaxed from parallel spins. With the two compared states relaxed and with the full k-points, this state lies 12.9 meV per Cu below parallel spins. The list leaves out further states, from −1.4 up.", "The electrons with a U may settle in several states, and this is the lowest that a search found in this cell.", "The crystal comes out as a metal with its U, which suits insulators: a U favours moments, and an order of charges or orbitals that would open a gap can be missed."]}}